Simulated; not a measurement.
{"formula": "Mg3Se2S", "space_group": "Immm", "property": "Seebeck coefficient against doping and temperature", "of": {"carriers": "holes"}, "method": {"name": "Boltzmann equation at a constant relaxation time, on r²SCAN's bands with spin–orbit coupling", "program": "The DFT code and BoltzTraP2 26.3.1", "known_error": "In our only tests with gaps over 1 eV in r²SCAN, on three oxides and TiCoSb, whose gaps reach 2.2 eV, it fell short of all 14 measured coefficients, typically by a third."}, "notes": ["BoltzTraP2 interpolated the bands from 305 k-points that symmetry leaves distinct, and misses further points near the edges by about 1 meV.", "Each mass is that of one parabolic band with as many holes and the same conductivity or Seebeck coefficient.", "The values without an axis are for grains of all orientations side by side.", "While one sign of carrier conducts, the coefficient depends on how the relaxation time changes with energy, and not on its length. The second set of values has scattering in proportion to the density of states, which in doped crystals missed measurements by more, nearly always falling short, and sometimes had the wrong sign.", "Doping only moves the Fermi level in the static crystal's bands, which is crude at 10²¹ per cm³. Phonon drag and polarons are left out, and whether the crystal can be so doped or so heated isn't calculated.", "The remaining notes are on the crystal's structure and ground state.", "The gap in r²SCAN is typically 20 to 30% too narrow, by our tests."], "caution": "Some of these results are doubtful; see the notes after them.", "structure": {"cell": {"a": 3.803, "b": 5.39, "c": 11.43}, "sites": [["Mg", "2a", 0, 0, 0], ["Mg", "4i", 0, 0, 0.3417], ["Se", "4j", 0.5, 0, 0.1672], ["S", "2d", 0.5, 0, 0.5]], "relaxed_in": "r²SCAN", "starting_structure": "a calculated one from the Alexandria database"}, "values": {"net_doping_per_cm3": [1e+18, 1e+19, 1e+20, 1e+21], "seebeck_coefficient_microvolt_per_K": {"300 K": [550, 356, 185, 61], "600 K": [666, 469, 277, 115], "900 K": [729, 531, 335, 159]}, "seebeck_coefficient_with_scattering_by_density_of_states_microvolt_per_K": {"300 K": [438, 247, 102, 31], "600 K": [575, 379, 197, 67], "900 K": [648, 450, 259, 100]}, "seebeck_coefficient_by_axis_microvolt_per_K": {"a": {"300 K": [547, 353, 179, 49], "600 K": [652, 454, 261, 95], "900 K": [707, 509, 313, 136]}, "b": {"300 K": [558, 364, 194, 69], "600 K": [682, 484, 292, 128], "900 K": [744, 546, 350, 170]}, "c": {"300 K": [568, 378, 239, 114], "600 K": [764, 566, 374, 183], "900 K": [823, 624, 426, 227]}}, "conductivity_over_relaxation_time_1e18_per_ohm_m_s": {"300 K": [0.035, 0.35, 3.2, 25], "600 K": [0.029, 0.29, 2.8, 24], "900 K": [0.026, 0.26, 2.5, 23]}, "conductivity_over_relaxation_time_by_axis_1e18_per_ohm_m_s": {"a": {"300 K": [0.079, 0.78, 7.1, 49], "600 K": [0.061, 0.6, 5.8, 44], "900 K": [0.05, 0.5, 4.8, 40]}, "b": {"300 K": [0.022, 0.22, 2.1, 20], "600 K": [0.02, 0.2, 2.0, 19], "900 K": [0.02, 0.2, 2.0, 19]}, "c": {"300 K": [0.0042, 0.041, 0.37, 7.9], "600 K": [0.0059, 0.059, 0.62, 9.3], "900 K": [0.0083, 0.083, 0.86, 11]}}, "fermi_level_below_the_valence_band_top_eV": {"300 K": [-0.09, -0.03, 0.04, 0.18], "600 K": [-0.26, -0.14, -0.01, 0.17], "900 K": [-0.45, -0.27, -0.09, 0.14]}, "conductivity_mass_in_electron_masses": {"300 K": [0.8, 0.81, 0.88, 1.1], "600 K": [0.97, 0.97, 1.0, 1.2], "900 K": [1.1, 1.1, 1.1, 1.2]}, "seebeck_mass_in_electron_masses": {"300 K": [1.6, 1.6, 1.8, 2.1], "600 K": [1.9, 1.9, 2.0, 2.1], "900 K": [2.1, 2.1, 2.1, 2.2]}, "highest_power_factor_over_relaxation_time_1e10_W_per_m_K2_s": {"300 K": 12, "600 K": 33, "900 K": 59}, "doping_at_that_power_factor_per_cm3": {"300 K": 3e+20, "600 K": 7e+20, "900 K": 1e+21}, "seebeck_coefficient_at_that_power_factor_microvolt_per_K": {"300 K": 127, "600 K": 135, "900 K": 159}, "gap_of_these_bands_eV": 2.6}, "ground_state": {"method": "r²SCAN", "program": "dft", "energy_above_hull_meV_per_atom": 18, "magnetic_order": "none"}, "notes_on_the_results": {"notes": ["The bands have a gap of 2.60 eV, against a gap of 2.68 eV without spin–orbit coupling.", "Within 0.3 eV of their top, the valence bands have maxima at Γ (one valley) and at Γ (one valley, 0.09 eV lower).", "The highest power factor is sought among the dopings of 10¹⁷ to 10²¹ per cm³ that give the coefficient the carriers' own sign, and leave the Fermi level within 0.5 eV of the gap. At 900 K it is still rising at one of those limits."]}, "run_times": {"this_property": ["r²SCAN+SOC single point with band energies, 3 runs (6 atoms, 72 k-points): from 10 s (bands at 65 k-points) to 14 s (bands at 146 k-points) on 16 vCPUs (AMD EPYC), summing to 35 s.", "BoltzTraP2, band interpolation and Boltzmann transport (6 atoms, 6 bands, 305 irreducible k-points): 5 s on 4 vCPUs (AMD EPYC).", "BoltzTraP2, band interpolation and search for valleys (6 atoms, 6 bands, 305 irreducible k-points): 4 s on 4 vCPUs (AMD EPYC).", "Together these used 9.9 vCPU-minutes."]}}